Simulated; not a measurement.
{"formula": "Na2CdGe2S6", "space_group": "Cc", "property": "dielectric response", "method": {"name": "r²SCAN perturbation theory, at 0 K", "program": "dft", "known_error": "In our tests against measurements, in r²SCAN, electronic permittivities of main-group and closed-shell compounds were typically 4% too high (65 crystals), and static ones under 20 were 4% off (85, mostly measured at room temperature)."}, "notes": ["The indices and the reflectance, at normal incidence, hold well below the gap and above the vibrations, and the polarisability is by Clausius and Mossotti's relation. A single permittivity is a mean over directions, and the single index and the reflectance follow from the mean electronic permittivity. The principal indices are listed lowest first, and the birefringence is their spread.", "Tensors have x along a and y in the plane of a and b, and a Born tensor is that of the atom at its site's listed position, with a row for each direction of the field. An element's sites are numbered in the structure's order.", "The listed frequencies are harmonic, at Γ and transverse, with each degenerate set given once. Stability away from Γ wasn't calculated.", "The static permittivity is for a cell that keeps its shape, so it leaves out any part from a piezoelectric strain.", "The remaining notes are on the crystal's structure and ground state.", "The gap in r²SCAN is typically 20 to 30% too narrow, by our tests."], "structure": {"cell": {"a": 7.338, "b": 12.692, "c": 11.657, "beta": 98.74}, "sites": [["Na", "4a", 0, 0.0091, 0], ["Na", "4a", 0.109, 0.3001, 0.6366], ["Cd", "4a", 0.1693, 0.2503, 0.2895], ["Ge", "4a", 0.0419, 0.6385, 0.512], ["Ge", "4a", 0.3565, 0.0234, 0.7637], ["S", "4a", 0.0962, 0.0553, 0.2746], ["S", "4a", 0.1125, 0.4327, 0.8468], ["S", "4a", 0.304, 0.3417, 0.1265], ["S", "4a", 0.3497, 0.1864, 0.8159], ["S", "4a", 0.3707, 0.2804, 0.485], ["S", "4a", 0.3908, -0.0012, 0.575]], "relaxed_in": "r²SCAN", "starting_structure": "a measured one from the Crystallography Open Database"}, "values": {"static_permittivity": 8.25, "electronic_permittivity": 4.38, "ionic_permittivity": 3.87, "refractive_index": 2.09, "principal_refractive_indices": [2.025, 2.106, 2.146], "birefringence": 0.12, "reflectance_below_the_gap": 0.125, "electronic_polarisability_Å3_per_formula_unit": 33.9, "static_permittivity_tensor": [[7.16, 0, 0.43], [0, 7.94, 0], [0.43, 0, 9.66]], "electronic_permittivity_tensor": [[4.12, 0, 0.1], [0, 4.44, 0], [0.1, 0, 4.58]], "born_charges_e": [{"site": "Na1", "mean": 1.25, "tensor": [[1.36, 0.16, -0.01], [-0.08, 1.18, 0], [0.04, -0.01, 1.21]]}, {"site": "Na2", "mean": 1.23, "tensor": [[1.32, -0.04, -0.06], [-0.27, 1.2, -0.04], [0.01, 0.13, 1.16]]}, {"site": "Cd", "mean": 2.02, "tensor": [[1.68, -0.42, 0.38], [-0.45, 2.16, -0.43], [0.06, -0.2, 2.24]]}, {"site": "Ge1", "mean": 2.74, "tensor": [[2.35, 0.06, 0.33], [0.07, 2.84, 0.45], [0.02, -0.82, 3.05]]}, {"site": "Ge2", "mean": 2.76, "tensor": [[2.23, 0.45, -0.2], [0.3, 3.02, -0.47], [0.43, -0.33, 3.02]]}, {"site": "S1", "mean": -1.69, "tensor": [[-1.72, 0.6, 0.05], [0.65, -1.95, -0.08], [0.04, -0.12, -1.39]]}, {"site": "S2", "mean": -1.67, "tensor": [[-1.38, 0.19, -0.08], [0.33, -1.47, 0.66], [-0.24, 0.61, -2.14]]}, {"site": "S3", "mean": -1.69, "tensor": [[-1.83, 0.17, -0.35], [0.17, -1.29, 0.6], [-0.25, 0.39, -1.96]]}, {"site": "S4", "mean": -1.65, "tensor": [[-1.41, -0.35, -0.07], [-0.45, -2.28, -0.13], [-0.08, -0.08, -1.26]]}, {"site": "S5", "mean": -1.71, "tensor": [[-1.46, 0.45, -0.43], [0.56, -1.94, 0.15], [-0.45, 0.38, -1.73]]}, {"site": "S6", "mean": -1.6, "tensor": [[-1.13, -0.36, 0.43], [-0.37, -1.47, 0.41], [0.44, 0.58, -2.2]]}], "infrared_active_frequencies_cm-1": [36, 46, 55, 61, 64, 69, 76, 77, 77, 82, 83, 84, 92, 96, 102, 103, 105, 114, 114, 114, 124, 134, 136, 137, 144, 144, 148, 151, 152, 157, 160, 172, 177, 193, 195, 202, 206, 207, 208, 235, 235, 242, 243, 263, 270, 278, 280, 325, 329, 338, 342, 349, 368, 375, 376, 390, 391, 412, 413, 416, 424, 430, 430], "permittivity_that_each_adds": [0.01, 0.0, 0.01, 0.0, 0.05, 0.06, 0.05, 0.01, 0.0, 0.07, 0.0, 0.2, 0.05, 0.38, 0.0, 0.04, 0.02, 0.05, 0.03, 0.0, 0.1, 0.01, 0.01, 0.12, 0.08, 0.0, 0.31, 0.08, 0.1, 0.03, 0.22, 0.02, 0.01, 0.47, 0.01, 0.1, 0.02, 0.05, 0.01, 0.09, 0.01, 0.04, 0.07, 0.1, 0.02, 0.02, 0.0, 0.03, 0.01, 0.17, 0.05, 0.07, 0.04, 0.02, 0.01, 0.06, 0.01, 0.11, 0.0, 0.04, 0.05, 0.04, 0.01], "other_optical_frequencies_cm-1": [], "highest_polar_longitudinal_frequency_cm-1": 448}, "ground_state": {"method": "r²SCAN", "program": "dft", "energy_above_hull_meV_per_atom": 0, "magnetic_order": "none"}, "notes_on_the_results": {"notes": ["Of the 3.87 that the ions add to the mean permittivity, 0.47 comes from the vibration at 193 cm⁻¹ (kinetic energy 49% S, 28% Ge and 21% Na) and 0.38 from that at 96 cm⁻¹ (47% S, 20% Cd, 18% Ge and 15% Na). The lowest vibration that adds 0.1 or more is at 84 cm⁻¹ (61% Na, 23% S and 12% Ge), and adds 0.20. The polar vibrations' mean frequency, weighted by what each adds and taken over inverse squares, is 137 cm⁻¹. That leaves out those under 69 cm⁻¹, which together add only 0.07.", "The lowest optical vibration's kinetic energy is 37% Cd, 33% S, 16% Ge and 14% Na, and the highest one's 65% S and 35% Ge."]}, "run_times": {"this_property": ["r²SCAN DFPT Γ-point phonons, permittivity and Born charges with their ground state (22 atoms, 30 k-points, further k-points of its own for the field's response): 86 s on 16 vCPUs (AMD EPYC)."]}}